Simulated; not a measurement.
{"formula": "CaBiInBr6", "space_group": "P-31c", "property": "Bader charges", "method": {"name": "r²SCAN+rVV10, with Bader's analysis of the density", "program": "our DFT code", "known_error": "In our tests on over 100 crystals, our DFT code's and VASP's mean charges of an element differed by 0.01 e in the median, and by about 0.3 e at most, in perchlorates, where our DFT code's match a calculation with all the electrons."}, "notes": ["A Bader charge is not an oxidation state: in a salt it's usually smaller, and in an alloy it also counts how the atoms share the space.", "Our own script averages the atoms' charges, and gives any maximum of the density on a bond between two like atoms of a non-metal or metalloid to those atoms.", "The values leave out spin–orbit coupling.", "The remaining notes are on the crystal's structure and ground state.", "Without spin–orbit coupling, the gap in r²SCAN+rVV10 of a compound of Pb, Bi or Po can be far wider than the real one, as it is in PbTe and Bi₂Te₃.", "With spin–orbit coupling a gap in r²SCAN+rVV10 is usually too narrow, so it needn't be nearer the real one than the gap without."], "values": {"mean_charges_e": {"Ca": 1.56, "Bi": 1.53, "In": 0.79, "Br": -0.65}, "mean_basin_volumes_Å3": {"Ca": 13.8, "Bi": 22.1, "In": 31.3, "Br": 41.7}}, "structure": {"cell": {"a": 7.396, "c": 13.689}, "sites": [["Ca", "2c", "1/3", "2/3", 0.25], ["Bi", "2d", "2/3", "1/3", 0.25], ["In", "2b", 0, 0, 0], ["Br", "12i", 0.0019, 0.3664, 0.629]], "relaxed_in": "r²SCAN+rVV10", "starting_structure": "a calculated one from the Alexandria database"}, "ground_state": {"method": "r²SCAN+rVV10", "program": "our DFT code", "energy_above_hull_meV_per_atom": 57, "magnetic_order": "none"}, "notes_on_the_results": {"notes": ["The basins leave out 2% of the cell, where the density is under 0.001 electrons per bohr³."]}, "run_times": {"this_property": ["Our DFT code, r²SCAN+rVV10 single point with Bader charges (18 atoms, 75 k-points): 18 s on 16 vCPUs (Intel Xeon)."]}}